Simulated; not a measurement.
{"formula": "Sc3Si5", "space_group": "Fdd2", "property": "surface energy and work function", "of": {"face": "(0 3 1)", "terminations": ["Si, with 2 Si at 0.47 Å beneath it as cut", "2 Si, with 3 Sc at 0.41 Å beneath it as cut"]}, "method": {"name": "r²SCAN on a slab", "program": "dft", "known_error": "In our r²SCAN tests, work functions were 0.2 eV too low on average and up to 0.7 (37 faces of 16 crystals), and five elements' mean surface energies within 21% of measurement; compounds' are untested."}, "notes": ["The surface stress is rough: in our test on one face of a metal, it went from 0.8 to 1.9 N/m with the mesh and the thickness.", "The slab's two sides differ, so its energy and stress are their means, and any pair of numbers is in the order of the terminations.", "The slab is bare and stoichiometric. A learned potential (PET-OMat) chose its cut and starting positions, from which r²SCAN relaxed it, with its middle held. A reconstruction may have been missed, and no other thickness was tried."], "structure": {"cell": {"a": 5.33, "b": 15.997, "c": 12.754}, "sites": [["Sc", "8a", 0, 0, 0], ["Sc", "16b", 0.0137, 0.1691, 0.5058], ["Si", "8a", 0, 0, 0.448], ["Si", "16b", 0.0001, 0.1644, 0.0871], ["Si", "16b", 0.055, 0.183, 0.9036]], "relaxed_in": "r²SCAN", "starting_structure": "a calculated one from the Alexandria database", "slab": {"atoms": 80, "thickness_A": 12.3, "surface_cell": {"a": 5.33, "b": 20.74, "gamma": 90.0}}}, "values": {"mean_surface_energy_J_per_m2": 1.14, "work_function_eV": [4.25, 4.09], "mean_tensile_surface_stress_averaged_over_directions_N_per_m": 1.1, "outer_atoms_move_out_from_slab_middle_A": [{"Si": -0.03}, {"Si": 0.15}]}, "ground_state": {"method": "r²SCAN", "program": "dft", "energy_above_hull_meV_per_atom": 31, "magnetic_order": "none"}, "notes_on_the_results": {"notes": ["The cut breaks 27.1 Sc–Si (2.73 to 3.19 Å), 3.6 Sc–Sc (3.61 to 3.65 Å) and 3.6 Si–Si (2.38 to 2.41 Å) bonds per nm², for the two new faces together.", "Another cut of this face gives 1.13 J/m², as the mean of its two sides."]}, "run_times": {"this_property": ["The learned potential PET-OMat, first guess at the structure, which DFT may not use (16 atoms): 12 s on 4 vCPUs (AMD EPYC).", "The learned potential PET-OMat, screening and relaxations of candidate slabs, 3 runs (at most 112 atoms): from 52 s (1 face) to 3.6 min (16 faces) on 16 vCPUs (Intel Xeon), summing to 5.6 min.", "r²SCAN relaxation in a fixed cell, 6 runs (cell with vacuum): from 58 s (32 atoms, 42 k-points, 5 steps) to 5.6 min (80 atoms, 18 k-points, 12 steps) on 16 vCPUs (AMD EPYC), summing to 16 min.", "r²SCAN single point, 10 runs: from 39 s (16 atoms, 864 k-points) to 2.9 min (80 atoms, 32 k-points, cell with vacuum) on 16 vCPUs (AMD EPYC), summing to 15 min.", "Together these used 9.7 vCPU-hours.", "These runs were for 6 cuts of its faces together."]}}